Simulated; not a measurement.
{"formula": "Fe2As3P", "space_group": "Pm", "property": "Mössbauer parameters", "of": {"nucleus": "57Fe"}, "method": {"name": "r²SCAN", "program": "dft", "known_error": "In our tests its isomer shifts missed 37 measured ones by 0.07 mm/s on average, and its splittings were typically a quarter off, but far more in FeSi, FeP and FeSe and where d orbitals are nearly degenerate."}, "notes": ["The parameters are for atoms at rest. Velocities are for the γ ray of 14.41 keV. The splitting has the sign of eQVzz, for the excited level's tabulated quadrupole moment Q of +160 mb (Stone, IAEA, INDC(NDS)-0833, 2021). A site's number counts its element's sites in the structure's order.", "The isomer shift is against α-iron, at room temperature, from the density at the nucleus by a straight line that is fitted to the measured shifts of 37 sites.", "Where the asymmetry is near 1, the signs and Vzz's axis say little.", "The remaining notes are on the crystal's structure and ground state.", "r²SCAN puts the magnetic metals Cr, Fe and Co too low in energy beside many of their compounds, so one that has been made can seem unstable, most of all where that element is among its competing phases."], "caution": "The crystal's structure or ground state is in some doubt; see the notes after the results.", "structure": {"cell": {"a": 5.172, "b": 2.836, "c": 5.887, "beta": 90.7}, "sites": [["Fe", "1a", 0, 0, 0], ["Fe", "1b", 0.4813, 0.5, 0.4846], ["As", "1a", 0.165, 0, 0.6317], ["As", "1a", 0.808, 0, 0.3565], ["As", "1b", 0.6578, 0.5, 0.8638], ["P", "1b", 0.3063, 0.5, 0.1313]], "relaxed_in": "r²SCAN", "starting_structure": "a calculated one from the Open Quantum Materials Database"}, "values": {"sites": {"Fe1": {"isomer_shift_mm_per_s": 0.19, "quadrupole_splitting_mm_per_s": 1.99, "Vzz_1e21_V_per_m2": 10.4, "asymmetry": 0.96, "Vzz_axis": "along b"}, "Fe2": {"isomer_shift_mm_per_s": 0.21, "quadrupole_splitting_mm_per_s": 1.86, "Vzz_1e21_V_per_m2": 9.98, "asymmetry": 0.86, "Vzz_axis": "along b"}}, "mean_isomer_shift_mm_per_s": 0.2}, "ground_state": {"method": "r²SCAN", "program": "dft", "energy_above_hull_meV_per_atom": 26, "magnetic_order": "none"}, "notes_on_the_results": {"notes": ["By Löwdin's projections, Fe1's d orbitals hold 7.05 electrons, and dxy + dx²−y² − (dxz + dyz)/2 − dz² is +0.28, with z along the axis of Vzz; Fe2's d orbitals hold 7.06 electrons, and dxy + dx²−y² − (dxz + dyz)/2 − dz² is +0.25, with z along the axis of Vzz. These counts move charge from anions to cations, so they compare only between sites with like neighbours, and to about 0.03 electron. A positive imbalance makes Vzz more positive, but uneven p orbitals, which aren't counted, often outweigh it.", "The remaining notes are on the crystal's structure and ground state.", "In r²SCAN, a gap as narrow as this crystal's is often half the real one, or less."]}, "run_times": {"this_property": ["r²SCAN single point with electric field gradients (6 atoms, 450 k-points): 24 s on 4 vCPUs (AMD EPYC).", "r²SCAN single point (6 atoms, 450 k-points): 32 s on 4 vCPUs (AMD EPYC).", "Together these used 3.7 vCPU-minutes."]}}